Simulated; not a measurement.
{"formula": "Ta2RuPtSn2", "space_group": "I-42d", "property": "point defect", "of": {"defect": "C on Sn's site"}, "method": {"name": "HSE06 supercell at one k-point, with the atoms held where r²SCAN left them after a search in PBEsol, and corrected for its size", "program": "VASP 6.6.1, with our DFT code for the band gap and the permittivities, and pydefect 0.10.1 for the correction"}, "notes": ["Charges from +4 to −2 were calculated, in a supercell of 60 atoms whose images lie 11.6 Å apart. There, at one mean-value k-point, away from Γ, VASP relaxed 24 defect structures with PBEsol, and then, with r²SCAN, the best at each charge that the defect held. A relaxation stops, often at its first step in the second functional, once it is predicted to gain under 4 meV more in the first or 8 meV in the second, and that gain is counted. One that runs out of steps may have up to 50 meV left. The size correction (after Kumagai and Oba) uses a static permittivity of 27 to 28 by axis.", "Each charge's spin was chosen at a k-point that splits degenerate levels, and in PBEsol unless another came close there, so a higher one may be the true one. An electron that might trap itself beside it wasn't sought. Only the nearest neighbours are listed, so longer bonds may be left out.", "The remaining notes are on the crystal's structure and ground state.", "In an intermetallic compound, boride, carbide or silicide of a transition metal, the gap in r²SCAN can be too wide as well as too narrow."], "caution": "Some of these results are doubtful; see the notes after them.", "structure": {"cell": {"a": 6.205, "c": 12.374}, "sites": [["Ta", "8d", 0.2424, 0.25, 0.125], ["Ru", "4a", 0, 0, 0], ["Pt", "4b", 0, 0, 0.5], ["Sn", "8d", 0.7547, 0.25, 0.125]], "relaxed_in": "r²SCAN", "starting_structure": "a calculated one from the Open Quantum Materials Database"}, "values": {"host_band_gap_eV": 1.44, "stable_charges": [2, 1, 0, -1, -2], "transition_levels": [{"charges": "+2/+1", "above_valence_band_eV": null, "below_conduction_band_eV": null}, {"charges": "+1/0", "above_valence_band_eV": 0.44, "below_conduction_band_eV": 1.01}, {"charges": "0/-1", "above_valence_band_eV": 1.12, "below_conduction_band_eV": 0.33}, {"charges": "-1/-2", "above_valence_band_eV": 1.31, "below_conduction_band_eV": 0.13}]}, "ground_state": {"method": "r²SCAN", "program": "our DFT code", "energy_above_hull_meV_per_atom": 0, "magnetic_order": "none"}, "notes_on_the_results": {"notes": ["VASP then ran HSE06 on seven of the defect's structures and on the perfect cell, with the atoms held. Those are the states that were stable in r²SCAN or might become so, and the hybrid hasn't tested any other charge. The valence-band top is the perfect cell's highest level, moved by r²SCAN's step from its k-point to the true top, and the gap of 1.4 eV is HSE06's by our DFT code. These values leave out spin–orbit coupling, which narrows the ground state's gap by 0.05 eV.", "A carrier that is widely spread in r²SCAN isn't shown to be localised in the hybrid. In so small a cell its exchange with itself and the size correction then make its level too deep, so that isn't settled.", "As the Fermi level rises through the gap, the defect's charge goes from +2 to +1, then 0, then −1, then −2. (+2/+1) isn't settled, and came out 0.37 eV above the valence-band top and 1.07 eV below the conduction-band bottom. (+1/0) lies 0.44 eV above the valence-band top and 1.01 eV below the conduction-band bottom. (0/−1) lies 1.12 eV above the valence-band top and 0.33 eV below the conduction-band bottom. (−1/−2) lies 1.31 eV above the valence-band top and 0.13 eV below the conduction-band bottom.", "Counting from the valence-band top, the study from r²SCAN's energies, in the same gap, has (+4/+2) at 0.16 eV; (+2/0) at 0.31 eV; (0/−1) at 1.12 eV; (−1/−2) at 1.34 eV. Not all of that study's levels are settled.", "At a charge of 0, it has 2 Ru at 2.02 Å and 5 Ta at 2.32 to 3.14 Å, where Sn had 2 Ru at 2.67 Å, 2 Pt at 2.70 Å and 6 Ta at 3.03 to 3.18 Å (of which 1 Ta is now 3.89 Å away and 2 Pt are now 3.25 Å away), and lies 0.8 Å off the site. At a charge of −1, with one unpaired electron and 63% of the atoms' spin on one Ta and one C, it has 2 Ru at 2.05 Å and 5 Ta at 2.17 to 3.18 Å, where Sn had 2 Ru at 2.67 Å, 2 Pt at 2.70 Å and 6 Ta at 3.03 to 3.18 Å (of which 1 Ta is now 4.05 Å away and 2 Pt are now 3.36 Å away), and lies 1.0 Å off the site. At a charge of +1, with one unpaired electron, it has 2 Ru at 1.98 Å and 5 Ta at 2.28 to 3.20 Å, where Sn had 2 Ru at 2.67 Å, 2 Pt at 2.70 Å and 6 Ta at 3.03 to 3.18 Å (of which 1 Ta is now 4.02 Å away and 2 Pt are now 3.28 to 3.32 Å away), and lies 0.9 Å off the site. At a charge of −2, it has 5 Ta at 2.03 to 3.23 Å and 2 Ru at 2.08 Å, where Sn had 2 Ru at 2.67 Å, 2 Pt at 2.70 Å and 6 Ta at 3.03 to 3.18 Å (of which 1 Ta is now 4.22 Å away and 2 Pt are now 3.49 Å away), and lies 1.1 Å off the site. At a charge of +2, with two unpaired electrons, it has 2 Ru at 1.95 Å and 5 Ta at 2.28 to 3.22 Å, where Sn had 2 Ru at 2.67 Å, 2 Pt at 2.70 Å and 6 Ta at 3.03 to 3.18 Å (of which 1 Ta is now 4.03 Å away and 2 Pt are now 3.31 Å away), and lies 0.9 Å off the site.", "This method has missed carriers that trap themselves on low-spin Co in its oxides, so it may miss one on Pt and Ru here, and a level near a band edge may in truth be deeper. That near the conduction-band bottom, and at so high a charge, (−1/−2) may not lie in the gap at all, given the error of the correction for the cell's size.", "The charge −1 is stable by only 0.09 eV, which is within this method's error, so it may not be stable at all."], "on_the_method": {"known_error": "This sort of defect wasn't checked systematically, but donors' levels deeper than 0.1 eV were 0.3 eV from measured ones on average, and anion vacancies' 0.5 eV."}}, "run_times": {"this_property": ["Our DFT code, r²SCAN single point (12 atoms, 36 k-points): 12 s on 4 vCPUs (Intel Xeon).", "Our DFT code, HSE06 single point with band energies (12 atoms, 75 k-points, bands at 4 k-points): 81 s on 16 vCPUs (AMD EPYC).", "Our DFT code, r²SCAN single point with band energies (12 atoms, 75 k-points, bands at 4 k-points): 10 s on 4 vCPUs (Intel Xeon).", "Our DFT code, r²SCAN DFPT Γ-point phonons, permittivity and Born charges with their ground state (12 atoms, 5×5×5 k-mesh, further k-points of its own for the field's response): 80 s on 16 vCPUs (AMD EPYC).", "pydefect, finite-size charge corrections, 35 runs: 2 to 4 s each on 4 vCPUs (AMD EPYC), summing to 86 s.", "Its runs, timed or not, include those on the perfect crystal, and the semilocal search for the defect's structures."]}}